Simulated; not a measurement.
{"formula": "Ag2Pt2O7", "space_group": "Fd-3m", "property": "orbital make-up of the electronic states", "method": {"name": "r²SCAN, with Löwdin's projections of the states", "program": "our DFT code", "known_error": "In our tests on 61 crystals, our DFT code and VASP agreed within 0.05 eV on a centre and 1 point on a share nine times in ten, but another choice of orbitals often changes a share by 10 to 60% of itself, and typically moves a centre by 0.1 eV, or by 0.3 for an early metal's d and 0.7 for a metal's p."}, "notes": ["Our DFT code projects the states on free atoms' orbitals, made orthogonal by Löwdin's method, and our own script averages over energy, so counts and shares are approximate.", "A shell's centre is the mean energy of the middle 80% of its filled states, over all its element's atoms, and its marks are the means around their 10% and 90% points. Its count includes its share of the bonds, so a formally empty shell has one too.", "What a shell has below the lowest energy that is counted, as in the 2s bands of N, O and F, is left out, so its count can be short.", "Energies are from the Fermi level, and states are counted down to −12 eV. A shell may have gaps between its marks, so its centre is a mean and needn't be a level. Weight in a distant band can pull a mark far out, and the centre too.", "Densities of states are of both spins, and are converged to about 5%, except beside narrow peaks and in dips. Those at the Fermi level are averaged over about 0.1 eV, so beside a steep edge they take in its tail.", "The rest of the states lies in shells that aren't named, such as most elements' outer s, or in no orbital, as between the atoms. Most metals' empty p shells aren't projected on, so their neighbours' counts and shares take in part of that weight.", "These states are calculated without spin–orbit coupling, which would split Pt 5d.", "The remaining notes are on the crystal's structure and ground state.", "Without a U, r²SCAN can turn an insulating oxide or halide with moments into a metal.", "r²SCAN can give a metal moments that are too large, or that the real one lacks, and can choose the wrong order."], "structure": {"origin_choice": 2, "cell": {"a": 10.053}, "sites": [["Ag", "16c", 0, 0, 0], ["Pt", "16d", 0.5, 0.5, 0.5], ["O", "8a", 0.125, 0.125, 0.125], ["O", "48f", 0.4179, 0.125, 0.125]], "relaxed_in": "r²SCAN", "starting_structure": "a calculated one from the Alexandria database"}, "values": {"filled_shells": {"Ag 4d": {"electrons_per_atom": 9.4, "centre_eV": -2.89, "lower_mark_eV": -5.0, "upper_mark_eV": -1.0}, "Pt 5d": {"electrons_per_atom": 7.4, "centre_eV": -4.46, "lower_mark_eV": -7.7, "upper_mark_eV": -0.9}, "O 2p": {"electrons_per_atom": 4.8, "centre_eV": -3.7, "lower_mark_eV": -7.2, "upper_mark_eV": -0.8}}, "states_at_the_fermi_level_per_eV_per_atom": 0.28, "mean_states_per_eV_per_atom_in_ranges_from_the_fermi_level": {"−1.5 to 0 eV": 0.81, "−0.3 to 0 eV": 0.44, "0 to 0.3 eV": 0.35, "0 to 1.5 eV": 0.24}, "shares_at_the_fermi_level_percent": {"O 2p": 60, "Pt 5d": 24, "Ag 4d": 14, "the rest": 3}, "states_at_the_fermi_level_per_eV_per_atom_of_its_element": {"Ag 4d": 0.21, "Pt 5d": 0.37, "O 2p": 0.26}}, "ground_state": {"method": "r²SCAN", "program": "our DFT code", "energy_above_hull_meV_per_atom": 12, "magnetic_order": "ferromagnetic"}, "notes_on_the_results": {"notes": ["Within 1.5 eV of the Fermi level the density of states, per eV and atom and averaged over about 0.1 eV, is highest (1.02) at −0.95 eV. Within 1.5 eV of the Fermi level it is lowest (0.000) at the upper end of that range."]}, "run_times": {"this_property": ["Our DFT code, r²SCAN single point with density of states (22 atoms, 6×6×6 k-mesh, 12×12×12 k-mesh for the density of states, spin-polarised): 50 s on 16 vCPUs (AMD EPYC)."]}}